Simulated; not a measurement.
{"formula": "PdAuSn6", "space_group": "C2/m", "property": "Mössbauer parameters", "of": {"nucleus": "119Sn"}, "method": {"name": "r²SCAN", "program": "dft", "known_error": "In our tests its isomer shifts missed 27 measured ones by 0.12 mm/s on average, and its splittings were typically a quarter off, and too large for tin(II)."}, "notes": ["The parameters are for atoms at rest. Velocities are for the γ ray of 23.87 keV. The splitting has the sign of eQVzz, for the excited level's tabulated quadrupole moment Q of −132 mb (Stone, IAEA, INDC(NDS)-0833, 2021). A site's number counts its element's sites in the structure's order.", "The isomer shift is against CaSnO₃ or SnO₂, from the density at the nucleus by a straight line that is fitted to the measured shifts of 27 sites. How well it ranks similar crystals hasn't been tested.", "Spin–orbit coupling is left out, which can move the gradients at and beside Au and Sn. In our tests it moved some heavy elements' by next to nothing, and Bi's in Bi₂Se₃ by over half.", "Where the asymmetry is near 1, the signs and Vzz's axis say little.", "The remaining notes are on the crystal's structure and ground state.", "r²SCAN puts grey tin, the reference for Sn, about 0.1 eV per atom too far below white tin, the metal (against the real difference in Mehl et al., arXiv:2010.07168). So a metal's formation energy can be about 0.1 eV too high for each Sn atom, as our fit to measured intermetallics also finds, with a wide scatter. That changes its energy above the hull only where elemental Sn is a competing phase."], "values": {"sites": {"Sn1": {"isomer_shift_mm_per_s": 2.31, "quadrupole_splitting_mm_per_s": 0.96, "Vzz_1e21_V_per_m2": -10.4, "asymmetry": 0.85, "Vzz_axis": "along b"}, "Sn2": {"isomer_shift_mm_per_s": 2.4, "quadrupole_splitting_mm_per_s": -0.35, "Vzz_1e21_V_per_m2": 4.18, "asymmetry": 0.27, "Vzz_axis": "at 61° to its shortest bond (to Au)"}, "Sn3": {"isomer_shift_mm_per_s": 2.35, "quadrupole_splitting_mm_per_s": 0.58, "Vzz_1e21_V_per_m2": -6.89, "asymmetry": 0.22, "Vzz_axis": "at 13° to its shortest bond (to Pd)"}, "Sn4": {"isomer_shift_mm_per_s": 2.34, "quadrupole_splitting_mm_per_s": 0.63, "Vzz_1e21_V_per_m2": -7.63, "asymmetry": 0.12, "Vzz_axis": "towards a neighbouring Pd"}}, "mean_isomer_shift_mm_per_s": 2.35}, "structure": {"cell": {"a": 13.659, "b": 9.54, "c": 9.517, "beta": 135.61}, "sites": [["Pd", "4e", 0.25, 0.25, 0], ["Au", "4f", 0.25, 0.25, 0.5], ["Sn", "4i", 0.1578, 0, 0.9898], ["Sn", "4i", 0.1491, 0, 0.2945], ["Sn", "8j", 0.0028, 0.3437, 0.6584], ["Sn", "8j", 0.1562, 0.3457, 0.1488]], "relaxed_in": "r²SCAN", "starting_structure": "a calculated one from the Alexandria database"}, "ground_state": {"method": "r²SCAN", "program": "dft", "energy_above_hull_meV_per_atom": 82, "magnetic_order": "none"}, "notes_on_the_results": {"notes": ["At Sn2, a coarser mesh of k-points changes the quadrupole splitting by 0.03 mm/s.", "By Löwdin's projections, Sn1's valence shell holds 1.54 s and 2.48 p electrons, of which the p orbital along the axis of Vzz holds 0.90 electrons, and the two across it 0.79 each on average; Sn3's valence shell holds 1.57 s and 2.49 p electrons, of which the p orbital along the axis of Vzz holds 0.89 electrons, and the two across it 0.80 each on average; Sn4's valence shell holds 1.56 s and 2.50 p electrons, of which the p orbital along the axis of Vzz holds 0.89 electrons, and the two across it 0.81 each on average. These counts move charge from anions to cations, so they compare only between sites with like neighbours, and to about 0.03 electron. In our tests an imbalance of under 0.2 electron followed the gradient poorly. In a few test crystals an s electron was worth about +3.6 mm/s of shift, and a p electron −0.4."]}, "run_times": {"this_property": ["r²SCAN single point with electric field gradients, 2 runs (16 atoms): 27 s (6×6×6 k-mesh) and 52 s (500 k-points) on 16 vCPUs (Intel Xeon).", "r²SCAN single point (16 atoms, 6×6×6 k-mesh): 18 s on 16 vCPUs (AMD EPYC).", "Together these used 26 vCPU-minutes."]}}